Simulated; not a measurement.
{"formula": "MoO3", "space_group": "Pna2_1", "property": "lattice thermal conductivity", "of": {"temperature_K": 300}, "method": {"name": "the phonons' Boltzmann equation with three-phonon, four-phonon and isotope scattering, and wave-like tunnelling between branches, on forces from r²SCAN", "program": "The DFT code, phono3py 4.13 and FourPhonon 1.3, with our own scripts for the force constants", "known_error": "In our test of r²SCAN near 300 K on 44 crystals that are bonded in three dimensions, it lay typically 13% above single crystals' measured values and 50% above polycrystals', and one in ten was off by a factor of 2."}, "notes": ["The conductivity is a mean over directions, for the perfect lattice as it is at 0 K, whether or not that survives to this temperature.", "The force constants were fitted to the forces in 86 randomly displaced supercells, with Born charges found by perturbation theory with r²SCAN.", "The strongest bonds set the cubic forces' share, which says little of a loosely held atom.", "The carriers' medians are weighted by the heat that each mode carries, and that of the free path needn't be the product of the other two. These medians follow whichever modes still carry the heat, so more scattering can raise them.", "The carriers' speed along a direction is only its part that way, and the figures that name no direction are of the mean.", "Branches are counted from the lowest at each wavevector.", "The phonons' mesh has 441 wavevectors, and a listed mode's share of the heat is that of all its equivalent wavevectors together. The modes nearest Γ also stand for the longer waves that the mesh misses, so their shares, and those of the lowest frequencies, depend on the mesh.", "Tunnelling between branches is in the conductivity, and is left out of the shares of the heat and of the medians.", "The grains' walls are taken to scatter every phonon. The values by axis within one grain have the bulk crystal's tunnelling.", "An element's sites are numbered in the order in which the structure lists them.", "Wavevectors q are in the reciprocal axes of the conventional cell.", "The remaining notes are on the crystal's structure and ground state.", "The gap in r²SCAN is typically 20 to 30% too narrow, by our tests."], "values": {"conductivity_W_per_m_K": 4.9, "conductivity_by_axis_W_per_m_K": {"a": 4.0, "b": 3.5, "c": 7.3}, "isotopically_pure_conductivity_W_per_m_K": 5.0, "conductivity_in_100_nm_grains_W_per_m_K": 4.3, "conductivity_by_axis_within_one_100_nm_grain_W_per_m_K": {"a": 3.6, "b": 3.1, "c": 6.3}, "frequency_below_which_heat_is_carried_in_100_nm_grains_cm-1": {"50%": 109, "90%": 615}, "percent_of_heat_by_the_lowest_three_branches_in_100_nm_grains": 42, "lattice_thermal_diffusivity_mm2_per_s": 2.2, "isochoric_heat_capacity_MJ_per_m3_K": 2.22, "heat_carriers": {"median_free_path_nm": 6.6, "median_speed_km_per_s": 2.8, "median_lifetime_ps": 2.4, "percent_of_heat_capacity_that_carries_half_the_heat": 5.9}, "heat_carriers_along_the_best_direction": {"median_speed_km_per_s": 2.8, "median_lifetime_ps": 2.3, "percent_of_heat_capacity_that_carries_half_the_heat": 3.0}, "heat_carriers_along_the_worst_direction": {"median_speed_km_per_s": 1.9, "median_lifetime_ps": 2.7, "percent_of_heat_capacity_that_carries_half_the_heat": 2.2}, "frequency_below_which_heat_is_carried_cm-1": {"50%": 98, "90%": 593}, "percent_of_heat_by_frequency_cm-1": {"0 to 100": 51, "100 to 200": 22, "200 to 300": 7, "300 to 400": 6, "400 to 500": 2, "500 to 600": 2, "600 to 700": 5, "over 700": 5}, "percent_of_heat_by_branch": {"1": 15, "2": 20, "3": 14, "4": 6, "5": 3, "6": 3, "7 to 48": 40}, "modes_that_carry_the_most_heat": [{"branch": 2, "at": "q = (0, 0, 1/7)", "equivalent_wavevectors": 2, "frequency_cm-1": 25, "speed_km_per_s": 3.6, "lifetime_ps": 100, "percent_of_heat": 4.4}, {"branch": 3, "at": "q = (0, 1/9, 1/7)", "equivalent_wavevectors": 4, "frequency_cm-1": 51, "speed_km_per_s": 5.1, "lifetime_ps": 9.7, "percent_of_heat": 1.5}, {"branch": 1, "at": "q = (1/7, 1/9, 1/7)", "equivalent_wavevectors": 8, "frequency_cm-1": 37, "speed_km_per_s": 3.0, "lifetime_ps": 12, "percent_of_heat": 1.2}, {"branch": 3, "at": "q = (1/7, 1/9, 1/7)", "equivalent_wavevectors": 8, "frequency_cm-1": 60, "speed_km_per_s": 4.5, "lifetime_ps": 5.1, "percent_of_heat": 1.2}, {"branch": 3, "at": "q = (0, 0, 1/7)", "equivalent_wavevectors": 2, "frequency_cm-1": 42, "speed_km_per_s": 5.8, "lifetime_ps": 11, "percent_of_heat": 1.2}, {"branch": 2, "at": "q = (1/7, 1/9, 0)", "equivalent_wavevectors": 4, "frequency_cm-1": 36, "speed_km_per_s": 3.1, "lifetime_ps": 16, "percent_of_heat": 1.1}, {"branch": 1, "at": "q = (1/7, 1/9, 0)", "equivalent_wavevectors": 4, "frequency_cm-1": 28, "speed_km_per_s": 2.6, "lifetime_ps": 22, "percent_of_heat": 1.0}, {"branch": 3, "at": "q = (1/7, 0, 1/7)", "equivalent_wavevectors": 4, "frequency_cm-1": 53, "speed_km_per_s": 4.9, "lifetime_ps": 5.5, "percent_of_heat": 0.9}], "heat_capacity_weighted_anharmonic_linewidth_percent_of_frequency": 2.3, "cubic_forces_at_classical_thermal_displacements_percent_of_harmonic": 14, "four_phonon_percent_of_heat_carrying_phonons_scattering": 10, "tunnelling_percent_of_conductivity": 11}, "structure": {"cell": {"a": 5.587, "b": 5.423, "c": 7.163}, "sites": [["Mo", "4a", 0.0834, 0.006, 0], ["O", "4a", 0.0083, 0.9309, 0.2479], ["O", "4a", 0.1987, 0.2867, 0.4594], ["O", "4a", 0.2488, 0.271, 0.0362]], "relaxed_in": "r²SCAN", "starting_structure": "a calculated one from the Materials Project"}, "ground_state": {"method": "r²SCAN", "program": "dft", "energy_above_hull_meV_per_atom": 0, "magnetic_order": "none"}, "notes_on_the_results": {"notes": ["The conductivity would be 11% higher without four-phonon scattering, and 4% lower in the relaxation-time approximation.", "Our own correction for the longest sound waves, which phono3py's mesh samples poorly, gives 6% of the conductivity.", "Tunnelling isn't calculated again for the mean values without four-phonon scattering, with one isotope of each element and in grains, but is held at 0.55 W/(m K).", "By the fitted force constants, the lowest optical mode at Γ is 61 cm⁻¹, with 89% of its kinetic energy on O (48% on O2 and 36% on O3) and 11% on Mo; and the lowest mode of the waves that double the cell, at q = (0, 0, 1/2), is 55 cm⁻¹, with 68% of its kinetic energy on O (41% on O2 and 22% on O3) and 32% on Mo.", "A separate calculation of its harmonic spectrum, by frozen waves, found no imaginary mode at its own wavevectors.", "The remaining notes are on the crystal's structure and ground state.", "The crystal's relaxation began in space group Pc with 16 atoms in the primitive cell, and ended within 0.03 Å of the higher symmetry of space group Pna2_1."]}, "run_times": {"this_property": ["Drawing of randomly displaced supercells: 2 s on 4 vCPUs (AMD EPYC).", "r²SCAN single point, 60 runs: from 8 s (80 atoms, 4 k-points) to 20 s (80 atoms, 6 k-points) on 16 vCPUs (AMD EPYC), summing to 13 min.", "r²SCAN single point, 30 runs: from 18 s (64 atoms, 4 k-points) to 29 s (48 atoms, 2×2×2 k-mesh) on 4 vCPUs (AMD EPYC), summing to 11 min.", "r²SCAN DFPT permittivity and Born charges with their ground state (16 atoms, 72 k-points, further k-points of its own for the field's response): 19 s on 16 vCPUs (AMD EPYC).", "phono3py and FourPhonon, phonon Boltzmann transport with three-phonon scattering and randomly sampled four-phonon processes, after a fit of force constants to given forces (16 atoms, 441 three-phonon q-points): 3.3 min on 16 vCPUs (Intel Xeon).", "Together these used 5.2 vCPU-hours."]}}